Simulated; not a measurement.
{"formula": "Sr2Au4In3Ge", "space_group": "P-4m2", "property": "relaxed structure and formation energy", "method": {"name": "r²SCAN", "program": "our DFT code", "known_error": "On alloys and other crystals with few anions or none in our tests, it missed measured formation enthalpies by 0.05 eV per atom and volumes by 1.5% on average. Its competing phases and elements may have used any of our builds. Put on one zero, their energies agreed within 0.13 meV per atom in nine of ten, but about one magnetic run in fifty ended in another state."}, "notes": ["A learned potential took the relaxation's first steps, and DFT finished it. No distortion of lower symmetry was looked for, except any that an order of spins or orbitals brings, so the crystal may be unstable against one.", "The values with spin–orbit coupling rest on a further run, with no atom moved. All the others leave it out. In our tests on six compounds, our DFT code and VASP differed by 0.01 eV per atom on average in the coupling's effect on the formation energy.", "The hull is built from a list of measured and predicted phases of these elements, in the same method. Most of those were relaxed by a learned potential and then loosely by DFT, which in a few left the potential's cell as it was.", "In our tests the cohesive energies of 22 transition metals missed by 0.4 eV per atom on average, and a compound carries its elements' errors in proportion.", "The states at the Fermi level are averaged over about 0.1 eV.", "A label such as Au1 counts that element's sites, in the structure's order.", "The formation energy is relative to fcc Sr (ferromagnetic in r²SCAN, unlike the real metal; the moments lower that metal by about 8 meV per Sr atom), fcc Au, tetragonal In and diamond Ge.", "Our list of phases has no other structure of this formula, so none was compared."], "structure": {"cell": {"a": 4.717, "c": 10.937}, "sites": [["Sr", "2g", 0, 0.5, 0.2515], ["Au", "1a", 0, 0, 0], ["Au", "1b", 0.5, 0.5, 0], ["Au", "2g", 0, 0.5, 0.625], ["In", "1c", 0.5, 0.5, 0.5], ["In", "2g", 0, 0.5, 0.8722], ["Ge", "1d", 0, 0, 0.5]], "relaxed_in": "r²SCAN", "before_relaxation": {"source": "a calculated one from the Alexandria database", "space_group": "P-4m2", "cell": {"a": 4.701, "c": 11.355}, "sites": [["Sr", "2g", 0, 0.5, 0.253], ["Au", "1a", 0, 0, 0], ["Au", "1b", 0.5, 0.5, 0], ["Au", "2g", 0, 0.5, 0.6298], ["In", "1c", 0.5, 0.5, 0.5], ["In", "2g", 0, 0.5, 0.8697], ["Ge", "1d", 0, 0, 0.5]]}}, "values": {"formation_energy_eV_per_atom": -0.558, "energy_above_hull_meV_per_atom": 61, "cohesive_energy_eV_per_atom": 3.39, "band_gap_eV": 0.0, "states_at_fermi_level_per_eV_per_atom": 0.4, "unenhanced_sommerfeld_coefficient_mJ_per_K2_per_mol_of_atoms": 0.94, "density_g_per_cm3": 9.42, "volume_Å3_per_atom": 24.34, "magnetic_order": "none", "formation_energy_with_spin_orbit_eV_per_atom": -0.57, "band_gap_with_spin_orbit_eV": 0.0, "states_at_fermi_level_with_spin_orbit_per_eV_per_atom": 0.41, "dimensions_of_bonding": 3, "is_polar": false, "nearest_neighbours_Å": {"Au–In": 2.7, "Au–Ge": 2.73, "Sr–In": 3.6}, "neighbours": {"Sr": "6 In at 3.60 Å, 2 Ge at 3.60 Å and 8 Au (4 at 3.60 and 4 at 3.62 Å)", "Au1 and Au2": "4 In at 2.74 Å, 4 Au at 3.34 Å and 4 Sr at 3.62 Å [distorted cuboctahedron]", "Au3": "3 In (1 at 2.70 and 2 at 2.73 Å), 2 Ge at 2.73 Å and 4 Sr at 3.60 Å", "In1": "4 Au at 2.73 Å, 4 Ge at 3.34 Å and 4 Sr at 3.60 Å", "In2": "5 Au (1 at 2.70 and 4 at 2.74 Å) and 4 Sr at 3.60 Å", "Ge": "4 Au at 2.73 Å, 4 In at 3.34 Å and 4 Sr at 3.60 Å [distorted cuboctahedron]"}, "lowest_mixture_of_other_formulas": [{"formula": "SrAu3In3", "space_group": "Pmmn", "share_of_atoms": 0.7, "formation_energy_eV_per_atom": -0.562, "structure_is_from": "the Materials Project"}, {"formula": "SrAuGe", "space_group": "Imm2", "share_of_atoms": 0.3, "formation_energy_eV_per_atom": -0.752, "structure_is_from": "our own calculations"}], "energy_above_that_mixture_meV_per_atom": 61}, "notes_on_the_results": {"notes": ["No lower state came from starting with parallel spins."]}, "run_times": {"relaxation_and_ground_state": ["The learned potential PET-MAD, first guess at the structure, which DFT may not use (10 atoms): 13 s on 4 vCPUs (AMD EPYC).", "Our DFT code, r²SCAN single point, 5 runs (10 atoms): from 17 s (128 k-points, light settings) to 49 s (128 k-points, spin-polarised, light settings) on 4 vCPUs (Intel Xeon), summing to 3.0 min.", "Our DFT code, r²SCAN relaxation (10 atoms, 192 k-points, 5 steps): 21 s on 16 vCPUs (Intel Xeon).", "Our DFT code, r²SCAN single point with band energies (10 atoms, 196 k-points, bands at 93 k-points): 11 s on 16 vCPUs (AMD EPYC).", "Our DFT code, r²SCAN single point with density of states (10 atoms, 72 k-points, 576-point k-mesh for the density of states): 53 s on 4 vCPUs (Intel Xeon).", "Our DFT code, r²SCAN+SOC single point with density of states (10 atoms, 72 k-points, 576-point k-mesh for the density of states): 21 s on 16 vCPUs (AMD EPYC).", "Together these used 31 vCPU-minutes."]}}